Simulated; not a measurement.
{"series": "The coherent twin boundary through the cations on (1 1 1) in rock-salt crystals", "what_changes": "the crystal", "about": "These values are gathered from the members' own records, and the series may have further members that aren't given here. A pair of members is compared in the methods that have both. The methods disagree on it if two put it in opposite orders, each by more than any stated margin, and it's otherwise too close to tell if one is within that margin. Signs are counted likewise. A percentage is null where the mean size is within the margin. Agreement between methods doesn't show that they're right.", "quantities": [{"quantity": "the fault's energy, in mJ/m²", "methods_and_checks": ["r²SCAN relaxed a member in the DFT code, with plane waves and PAW, and any other functional is a single point on that structure, scaled to its own volume but for HSE06 and TASK. Boundaries of this sort haven't been checked against measurements."], "members": [{"member": "MgO", "r2SCAN": 1118.0, "HSE06": 1107.0, "PBEsol": 1004.0, "LDA": 1072.0}, {"member": "ScN", "r2SCAN": 957.0, "HSE06": 1009.0, "PBEsol": 875.0, "LDA": 890.0}, {"member": "TiC", "r2SCAN": 998.0, "PBEsol": 893.0, "RPBE": 870.0, "LDA": 912.0}, {"member": "TiN", "r2SCAN": 437.0, "PBEsol": 396.0, "RPBE": 388.0, "LDA": 414.0}, {"member": "ZrC", "r2SCAN": 778.0, "PBEsol": 701.0, "RPBE": 694.0, "LDA": 712.0}, {"member": "ZrN", "r2SCAN": 43.8, "PBEsol": 119.0, "RPBE": 94.4, "LDA": 135.0}, {"member": "NbC", "r2SCAN": 191.0, "PBEsol": 170.0, "RPBE": 183.0, "LDA": 165.0}, {"member": "HfC", "r2SCAN": 917.0, "PBEsol": 820.0, "RPBE": 811.0, "LDA": 831.0}, {"member": "HfN", "r2SCAN": -98.4, "PBEsol": 23.5, "RPBE": -23.4, "LDA": 51.8}, {"member": "TaC", "r2SCAN": 214.0, "PBEsol": 202.0, "RPBE": 211.0, "LDA": 197.0}, {"member": "PbS", "r2SCAN": 205.0, "HSE06": 205.0, "PBEsol": 184.0, "LDA": 192.0}, {"member": "PbSe", "r2SCAN": 204.0, "HSE06": 200.0, "PBEsol": 183.0, "LDA": 193.0}, {"member": "PbTe", "r2SCAN": 211.0, "HSE06": 205.0, "PBEsol": 188.0, "LDA": 202.0}], "agreement": {"margin": 2.0, "all methods": {"on_each_member's_sign": {"agree": 12, "disagree": 1}, "on_each_pair's_order": {"agree": 75, "disagree": 1, "too_close_to_tell": 2}}, "PBEsol against r2SCAN": {"on_each_member's_sign": {"agree": 12, "disagree": 1}, "on_each_pair's_order": {"agree": 77, "disagree": 0, "too_close_to_tell": 1}, "mean_difference": -32.1, "mean_absolute_difference_as_percent_of_the_mean_size": 12.7, "mean_absolute_difference_in_changes_between_members_as_percent_of_their_mean_size": 15.9}, "LDA against r2SCAN": {"on_each_member's_sign": {"agree": 12, "disagree": 1}, "on_each_pair's_order": {"agree": 76, "disagree": 1, "too_close_to_tell": 1}, "mean_difference": -16.0, "mean_absolute_difference_as_percent_of_the_mean_size": 10.9, "mean_absolute_difference_in_changes_between_members_as_percent_of_their_mean_size": 14.9}, "RPBE against r2SCAN": {"on_each_member's_sign": {"agree": 8, "disagree": 0}, "on_each_pair's_order": {"agree": 28, "disagree": 0}, "mean_difference": -31.5, "mean_absolute_difference_as_percent_of_the_mean_size": 13.7, "mean_absolute_difference_in_changes_between_members_as_percent_of_their_mean_size": 17.7}, "HSE06 against r2SCAN": {"on_each_member's_sign": {"agree": 5, "disagree": 0}, "on_each_pair's_order": {"agree": 8, "disagree": 0, "too_close_to_tell": 2}, "mean_difference": 6.2, "mean_absolute_difference_as_percent_of_the_mean_size": 2.7, "mean_absolute_difference_in_changes_between_members_as_percent_of_their_mean_size": 5.1}}}, {"quantity": "the narrowing of the gap in the repeated cell, in eV", "methods_and_checks": ["Repeating the fault confines an edge that it doesn't bind, which lessens a narrowing or makes it negative. A lone fault has no such part. r²SCAN relaxed a member in the DFT code, with plane waves and PAW, and any other functional is a single point on that structure, scaled to its own volume but for HSE06 and TASK. Against 12 measured falls of an exciton's energy at stacking faults, HSE06's narrowing had a median error of 23% (0.03 eV). It was within 15% for six of seven faults in 4H-SiC and 78% too large for the (4,1) fault, and 31 to 52% too small in GaN, ZnO and GaAs. Other boundaries' levels weren't checked. Cells half as long again moved five narrowings by 0.02 eV (14%) on average, and more than doubled 3C-SiC's, which is polar."], "members": [{"member": "MgO", "HSE06": 0.513, "r2SCAN": 0.505, "TASK": 0.623}, {"member": "ScN", "HSE06": 0.067, "r2SCAN": 0.06, "TASK": 0.061}, {"member": "PbS", "HSE06": -0.021, "r2SCAN": -0.011, "TASK": 0.011}, {"member": "PbSe", "HSE06": -0.035, "r2SCAN": -0.021, "TASK": -0.002}, {"member": "PbTe", "HSE06": 0.03, "r2SCAN": 0.049, "TASK": 0.063}], "agreement": {"margin": 0.01, "all methods": {"on_each_member's_sign": {"agree": 3, "disagree": 1, "too_close_to_tell": 1}, "on_each_pair's_order": {"agree": 8, "disagree": 0, "too_close_to_tell": 2}}, "r2SCAN against HSE06": {"on_each_member's_sign": {"agree": 5, "disagree": 0}, "on_each_pair's_order": {"agree": 9, "disagree": 0, "too_close_to_tell": 1}, "mean_difference": 0.0056, "mean_absolute_difference_as_percent_of_the_mean_size": 8.7, "mean_absolute_difference_in_changes_between_members_as_percent_of_their_mean_size": 6.3}, "TASK against HSE06": {"on_each_member's_sign": {"agree": 3, "disagree": 1, "too_close_to_tell": 1}, "on_each_pair's_order": {"agree": 9, "disagree": 0, "too_close_to_tell": 1}, "mean_difference": 0.0404, "mean_absolute_difference_as_percent_of_the_mean_size": 32.1, "mean_absolute_difference_in_changes_between_members_as_percent_of_their_mean_size": 19.7}}}]}